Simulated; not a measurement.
{"formula": "Rb2SrCaBr6", "space_group": "P2_1/c", "property": "band gap", "method": {"name": "HSE06, without phonons or spin–orbit coupling, but for the values that name the coupling", "program": "dft"}, "notes": ["The change that spin–orbit coupling makes to the gap is from HSE06 made self-consistent with it."], "structure": {"cell": {"a": 7.709, "b": 8.237, "c": 13.634, "beta": 124.21}, "sites": [["Rb", "4e", 0.279, 0.0791, 0.751], ["Sr", "2a", 0, 0, 0], ["Ca", "2d", 0.5, 0, 0.5], ["Br", "4e", 0.1565, 0.0234, 0.2565], ["Br", "4e", 0.2436, 0.689, 0.0495], ["Br", "4e", 0.369, 0.2012, 0.0507]], "relaxed_in": "r²SCAN+rVV10", "starting_structure": "a calculated one from the Alexandria database"}, "values": {"band_gap_eV": 5.89, "gap_type": "direct", "valence_top_at": "Γ", "conduction_bottom_at": "Γ", "least_direct_gap_eV": 5.89, "band_gap_with_spin_orbit_eV": 5.71, "least_direct_gap_with_spin_orbit_eV": 5.71}, "ground_state": {"method": "r²SCAN+rVV10", "program": "dft", "energy_above_hull_meV_per_atom": 19, "band_gap_eV": 5.31, "magnetic_order": "none"}, "notes_on_the_results": {"on_the_method": {"known_error": "In our tests on ten ionic halides to which it gave 4 to 6 eV, HSE06 was 1.1 to 2.6 eV narrower than the measured band gap."}}, "run_times": {"this_property": ["HSE06 single point with band energies (20 atoms, 8 k-points, bands at 5 k-points): 26 s on 32 vCPUs (Intel Xeon).", "r²SCAN+SOC single point with band energies (20 atoms, 8 k-points, with a search for the band edges over many further k-points): 32 s on 16 vCPUs (Intel Xeon).", "HSE06+SOC single point (20 atoms, 8 k-points): 74 s on 32 vCPUs (Intel Xeon).", "r²SCAN single point (20 atoms, 18 k-points): 16 s on 4 vCPUs (Intel Xeon).", "r²SCAN single point (20 atoms, 60 k-points): 20 s on 16 vCPUs (Intel Xeon).", "r²SCAN single point with band energies (20 atoms, 18 k-points, bands at 55 k-points): 23 s on 16 vCPUs (Intel Xeon).", "r²SCAN single point with band energies (20 atoms, 18 k-points, bands at 5 k-points): 27 s on 4 vCPUs (Intel Xeon).", "Together these used 76 vCPU-minutes."]}}